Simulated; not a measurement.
{"formula": "Ca8AsP5", "space_group": "I-4", "property": "Bader charges", "method": {"name": "r²SCAN, with Bader's analysis of the density", "program": "our DFT code", "known_error": "In our tests on over 100 crystals, our DFT code's and VASP's mean charges of an element differed by 0.01 e in the median, and by about 0.3 e at most, in perchlorates, where our DFT code's match a calculation with all the electrons."}, "notes": ["A Bader charge is not an oxidation state: in a salt it's usually smaller, and in an alloy it also counts how the atoms share the space.", "Our own script averages the atoms' charges, and gives any maximum of the density on a bond between two like atoms of a non-metal or metalloid to those atoms.", "Electrons between the atoms, as in an electride, count as an atom's unless the density has a maximum there."], "structure": {"cell": {"a": 8.759, "c": 8.726}, "sites": [["Ca", "8g", 0.0689, 0.1828, 0.3079], ["Ca", "8g", 0.071, 0.3238, 0.9439], ["As", "2a", 0, 0, 0], ["P", "2c", 0, 0.5, 0.25], ["P", "8g", 0.1261, 0.2507, 0.6259]], "relaxed_in": "r²SCAN", "starting_structure": "a calculated one from the Alexandria database"}, "values": {"mean_charges_e": {"Ca": 1.4, "As": -1.78, "P": -1.89}, "mean_basin_volumes_Å3": {"Ca": 14.2, "As": 38.3, "P": 36.6}}, "ground_state": {"method": "r²SCAN", "program": "our DFT code", "energy_above_hull_meV_per_atom": 71, "magnetic_order": "none"}, "notes_on_the_results": {"notes": ["The remaining notes are on the crystal's structure and ground state.", "The ground state's Fermi level lies about 0.6 eV below a gap of about 2.0 eV, with 2 holes between them for every 14 atoms."]}, "run_times": {"this_property": ["Our DFT code, r²SCAN single point with Bader charges (14 atoms, 256 k-points): 12 s on 16 vCPUs (AMD EPYC)."]}}